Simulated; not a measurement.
{"formula": "Ca2Au2Pb", "space_group": "P4/mbm", "property": "relaxed structure and formation energy", "method": {"name": "r²SCAN", "program": "dft", "known_error": "On alloys and other crystals with few anions or none in our tests, it missed measured formation enthalpies by 0.05 eV per atom and volumes by 1.5% on average. Its competing phases and elements may have used one too. Put on one zero, their energies agreed within 0.13 meV per atom in nine of ten, but about one magnetic run in fifty ended in another state."}, "notes": ["A learned potential took the relaxation's first steps, and DFT finished it. No distortion of lower symmetry was looked for, except any that an order of spins or orbitals brings, so the crystal may be unstable against one.", "The values with spin–orbit coupling rest on a further run, with no atom moved. All the others leave it out.", "The hull is built from a list of measured and predicted phases of these elements, in the same method. Most of those were relaxed by a learned potential and then loosely by DFT, which in a few left the potential's cell as it was.", "In our tests the cohesive energies of 22 transition metals missed by 0.4 eV per atom on average, and a compound carries its elements' errors in proportion.", "Without spin–orbit coupling, which lowers free atoms of Tl, Pb, Bi and Po, the cohesive energy is too high.", "The states at the Fermi level are averaged over about 0.1 eV.", "The formation energy is relative to fcc Ca, fcc Au and fcc Pb.", "Our list of phases has no other structure of this formula, so none was compared."], "structure": {"cell": {"a": 8.086, "c": 3.808}, "sites": [["Ca", "4g", 0.1738, 0.6738, 0], ["Au", "4h", 0.3771, 0.8771, 0.5], ["Pb", "2b", 0, 0, 0.5]], "relaxed_in": "r²SCAN", "before_relaxation": {"source": "a measured one from the Crystallography Open Database", "space_group": "P4/mbm", "cell": {"a": 8.038, "c": 3.825}, "sites": [["Ca", "4g", 0.1733, 0.6733, 0], ["Au", "4h", 0.3772, 0.8772, 0.5], ["Pb", "2b", 0, 0, 0.5]]}}, "values": {"formation_energy_eV_per_atom": -0.768, "energy_above_hull_meV_per_atom": 0, "cohesive_energy_eV_per_atom": 3.53, "band_gap_eV": 0.0, "states_at_fermi_level_per_eV_per_atom": 0.37, "unenhanced_sommerfeld_coefficient_mJ_per_K2_per_mol_of_atoms": 0.87, "density_g_per_cm3": 9.09, "volume_Å3_per_atom": 24.9, "magnetic_order": "none", "formation_energy_with_spin_orbit_eV_per_atom": -0.77, "band_gap_with_spin_orbit_eV": 0.0, "states_at_fermi_level_with_spin_orbit_per_eV_per_atom": 0.41, "dimensions_of_bonding": 3, "is_polar": false, "nearest_neighbours_Å": {"Au–Au": 2.81, "Ca–Au": 3.01, "Au–Pb": 3.21}, "neighbours": {"Ca": "6 Au (2 at 3.01 and 4 at 3.09 Å) and 4 Pb at 3.54 Å", "Au": "1 Au at 2.81 Å, 6 Ca (2 at 3.01 and 4 at 3.09 Å) and 2 Pb at 3.21 Å", "Pb": "4 Au at 3.21 Å, 8 Ca at 3.54 Å and 2 Pb at 3.81 Å"}, "shortest_distances_of_other_pairs_Å": {"Ca–Ca": 3.81}, "lowest_mixture_of_other_formulas": [{"formula": "Ca3Au3Pb", "space_group": "Pnma", "share_of_atoms": 0.7, "formation_energy_eV_per_atom": -0.79, "structure_is_by_analogy": true}, {"formula": "CaAuPb", "space_group": "P-6m2", "share_of_atoms": 0.3, "formation_energy_eV_per_atom": -0.668, "structure_is_by_analogy": true}], "energy_above_that_mixture_meV_per_atom": -14}, "measured": ["Measured at an unlisted temperature: a = 8.038 Å and c = 3.825 Å (Fornasini et al., Zeitschrift für Kristallographie - New Crystal Structures 216, 23, 2001; COD 8100914). The relaxed volume is 0.8% larger. In the measured cell, the relaxed fractional coordinates put every atom within 0.01 Å of its measured place.", "Measured: volume 24.72 Å³/atom (293 K, diffraction)."], "notes_on_the_results": {"notes": ["The relaxed crystal is itself among the listed phases, one from the Materials Project, and the Materials Project or the COD lists a sample in its space group.", "No lower state came from starting with parallel or opposed spins."]}, "run_times": {"relaxation_and_ground_state": ["r²SCAN single point, 11 runs: from 6 s (10 atoms, 160 k-points, light settings) to 37 s (20 atoms, 80 k-points, spin-polarised, light settings) on 4 vCPUs, summing to 3.1 min.", "r²SCAN single point (20 atoms, 72 k-points, spin-polarised, light settings): 10 s on 16 vCPUs (AMD EPYC).", "r²SCAN relaxation, 2 runs (10 atoms): 30 s (160 k-points, 7 steps) and 37 s (350 k-points, 6 steps) on 4 vCPUs (Intel Xeon).", "r²SCAN single point with band energies (10 atoms, 180 k-points, bands at 109 k-points): 20 s on 4 vCPUs (AMD EPYC 9R45).", "r²SCAN single point with density of states (10 atoms, 108 k-points, 864-point k-mesh for the density of states): 27 s on 4 vCPUs (Intel Xeon 6975P-C).", "r²SCAN+SOC single point with density of states (10 atoms, 108 k-points, 864-point k-mesh for the density of states): 4 s on one H100 GPU.", "Together these used 23 vCPU-minutes and 4 s of an H100."]}}